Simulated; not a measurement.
{"formula": "YAu4Ge2", "space_group": "Cmmm", "property": "optical response and colour of a metal", "method": {"name": "r²SCAN", "program": "dft", "known_error": "In our tests on 21 metals, its reflectance near 633 nm missed the measured one by 4 percentage points in the median, but by 19 to 28 in copper, TiN and AuAl₂, and in an earlier test by 38 in VN."}, "notes": ["The spectrum is that of independent particles, without local fields or spin–orbit coupling. The free electrons' damping isn't calculated, but taken as 0.1 eV. The transitions between bands are smeared by 0.1 eV, and their lifetimes, which would smooth peaks and dips, are left out.", "A reflectance is a flat surface's at normal incidence, and the colour is that of its mirror reflection in daylight. They and ε are means over polarisations. The film is free-standing and has that mean ε, and the sunlight is AM1.5G. The sphere is far smaller than the wavelength, and a value for a range is a mean over photon energy.", "r²SCAN puts the filled d bands of Au too high, so any transitions from them begin too low, in a true metal by some tenths of an eV.", "The lowest plasmon is taken as the first energy at which ε₁ rises through zero with an ε₂ under 2, or under 5 if that zero is sharp. The strongest peak of energy loss can lie far higher. Over 8 eV ε₁ often grazes zero, so the plasmon can be many eV wide, and another zero could have counted. Its energy hasn't been tested against measurement."], "caution": "The crystal's structure or ground state is in some doubt; see the notes after the results.", "structure": {"cell": {"a": 4.434, "b": 13.871, "c": 4.385}, "sites": [["Y", "2a", 0, 0, 0], ["Au", "4i", 0, 0.3205, 0], ["Au", "4j", 0, 0.1738, 0.5], ["Ge", "4j", 0, 0.413, 0.5]], "relaxed_in": "r²SCAN", "starting_structure": "a guess, made by putting other elements into a structure that a learned potential had relaxed, and scaling its cell"}, "values": {"unscreened_plasma_energy_of_free_electrons_eV": 5.85, "least_unscreened_plasma_energy_over_polarisations_eV": 5.59, "polarisation_of_plasmon_and_onset": "none, as they are those of the mean ε", "lowest_plasmon_eV": 12.99, "interband_onset_eV": null, "reflectance_percent": {"450 nm": 54, "550 nm": 53, "633 nm": 58, "650 nm": 58}, "permittivity_at_633_nm": {"ε1": -4.3, "ε2": 17}, "interband_ε2": {"0.5 eV": 42, "0.75 eV": 38, "1 eV": 33, "1.25 eV": 26, "1.5 eV": 17, "2 eV": 16, "3 eV": 13, "5 eV": 6.2}, "plasmonic_quality_−ε1/ε2_at_633_nm": 0.26, "colour_CIELAB": {"L*": 79, "a*": 2, "b*": 1, "C*": 3}, "sunlight_absorbed_by_an_opaque_piece_percent": 37, "daylight_through_a_10_nm_film_percent": 28, "width_of_hyperbolic_range_eV": 0.0, "absorption_of_a_small_sphere_in_water_um2_per_um3": {"400 to 700 nm": 18, "700 to 1350 nm": 5.5}, "mean_interband_ε2_from_800_to_2500_nm": 31}, "ground_state": {"method": "r²SCAN", "program": "dft", "energy_above_hull_meV_per_atom": 85, "magnetic_order": "none"}, "notes_on_the_results": {"notes": ["The free electrons' plasma energy is 5.85 eV (5.8 along a, 6.1 along b and 5.6 along c). With the transitions between bands, the lowest plasmon lies at 12.99 eV, where the mean ε₁ rises through zero and ε₂, with the free electrons' part, is 1.5.", "The mean ε₂ of the transitions between bands is already over 1 at 0.3 eV, the lowest energy that is looked at, so no onset is given. A clear window, in which it stays under 1 just above the plasmon, is looked for only where the plasmon lies under 5 eV.", "At 633 nm, by axis, ε is −3.0 + 18i along a, −10 + 14i along b and −0.03 + 18i along c. Depending on the polarisation, it reflects 55% along a, 65% along b and 52% along c, a contrast of 13 points.", "The absorption of a small sphere of it in water has no strong, clear peak between 0.5 and 5 eV, but rises to 79 μm² per μm³ by 5 eV. The sphere's plasmon needs ε₁ near −3.5 and a small ε₂.", "From 1.98 eV to 2.66 eV, ε₁ is negative for one polarisation and positive for another, and that is the widest of several such stretches. But to count as hyperbolic it has to be larger in size than ε₂ in both, and no such range is 0.05 eV wide. Within that stretch it comes nearest at 2.40 eV, where ε is −0.78 + 17i along a, −5.8 + 13i along b and 1.9 + 18i along c.", "The remaining notes are on the crystal's structure and ground state.", "The crystal's relaxation moved far from the starting structure."]}, "run_times": {"this_property": ["r²SCAN single point with independent-particle optics (7 atoms, 480 k-points, 240-point k-mesh for the optics, 104 bands, k·p interpolation between the k-points): 73 s on 4 vCPUs (AMD EPYC)."]}}